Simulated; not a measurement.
{"formula": "PbZrO3", "space_group": "R-3c", "property": "spin–orbit splittings at the band edges", "method": {"name": "r²SCAN with spin–orbit coupling", "program": "dft", "known_error": "In our tests on 11 semiconductors with no atom heavier than tellurium, r²SCAN's split-off energies were typically 5% under the measured ones (in Carrier and Wei, arXiv:cond-mat/0403409), while its gaps are usually too narrow, and its spin splittings have had only one test against measurement (Sakano et al., arXiv:1205.3005)."}, "notes": ["The bands, and so the gap, were made self-consistent with spin–orbit coupling, with no atom moved.", "The crystal has an inversion, which with time reversal keeps every level twofold, so no band's spins are split.", "Coordinates of k are in the reciprocal axes of the conventional cell.", "The remaining notes are on the crystal's structure and ground state.", "The gap in r²SCAN is typically 20 to 30% too narrow, by our tests.", "With spin–orbit coupling a gap in r²SCAN is usually too narrow, so it needn't be nearer the real one than the gap without."], "caution": "The crystal's structure or ground state is in some doubt; see the notes after the results.", "structure": {"cell": {"a": 5.864, "c": 14.259}, "sites": [["Pb", "6a", 0, 0, 0.25], ["Zr", "6b", 0, 0, 0], ["O", "18e", 0.4346, 0, 0.25]], "relaxed_in": "r²SCAN", "starting_structure": "a calculated one from the Open Quantum Materials Database"}, "values": {"r²SCAN_gap_without_the_coupling_eV": 3.2, "r²SCAN_gap_with_the_coupling_eV": 2.83, "valence_top_at": "zone-boundary point k = (0, 0.5, 1)", "conduction_bottom_at": "zone-boundary point k = (0, 0.5, 1)", "valence_spin_splitting_meV": 0, "valence_spin_splitting_coefficient_α_eV_Å": 0, "conduction_spin_splitting_meV": 0, "conduction_spin_splitting_coefficient_α_eV_Å": 0}, "ground_state": {"method": "r²SCAN", "program": "dft", "energy_above_hull_meV_per_atom": 50, "magnetic_order": "none"}, "notes_on_the_results": {"notes": ["Without the coupling, neither edge is a threefold level that lies clear of the other bands, so no split-off energy is given.", "The remaining notes are on the crystal's structure and ground state.", "Another structure of this formula, a measured one (COD 2003071) in space group Pbam, lies 16 meV per atom below the crystal."]}, "run_times": {"this_property": ["r²SCAN+SOC single point with band energies (10 atoms, 4×4×4 k-mesh, with a search for the band edges over many further k-points): 8 s on 16 vCPUs (AMD EPYC)."]}}